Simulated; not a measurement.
{"formula": "Sc5Mg6Zr", "space_group": "Cmmm", "property": "relaxed structure and formation energy", "method": {"name": "r²SCAN", "program": "dft", "known_error": "On alloys and other crystals with few anions or none in our tests, it missed measured formation enthalpies by 0.05 eV per atom and volumes by 1.5% on average. Its competing phases and elements may have used any of our builds. Put on one zero, their energies agreed within 0.13 meV per atom in nine of ten, but about one magnetic run in fifty ended in another state."}, "notes": ["A learned potential took the relaxation's first steps, and DFT finished it. No distortion of lower symmetry was looked for, except any that an order of spins or orbitals brings, so the crystal may be unstable against one.", "The hull is built from a list of measured and predicted phases of these elements, in the same method. Most of those were relaxed by a learned potential and then loosely by DFT, which in a few left the potential's cell as it was.", "In our tests the cohesive energies of 22 transition metals missed by 0.4 eV per atom on average, and a compound carries its elements' errors in proportion.", "The states at the Fermi level are averaged over about 0.1 eV.", "A label such as Sc1 counts that element's sites, in the structure's order.", "The formation energy is relative to hcp Sc (ferromagnetic in r²SCAN, unlike the real metal; the moments lower that metal by about 40 meV per Sc atom), hcp Mg and ω-Zr (lower in r²SCAN than its usual form).", "Our list of phases has no other structure of this formula, so none was compared.", "r²SCAN can give a metal moments that are too large, or that the real one lacks, and can choose the wrong order."], "caution": "Some of these results are doubtful; see the notes after them.", "structure": {"cell": {"a": 5.076, "b": 15.252, "c": 7.141}, "sites": [["Sc", "2a", 0, 0, 0], ["Sc", "4i", 0, 0.3331, 0], ["Sc", "4j", 0, 0.3364, 0.5], ["Mg", "4l", 0, 0.5, 0.248], ["Mg", "8n", 0, 0.1671, 0.2517], ["Zr", "2d", 0, 0, 0.5]], "relaxed_in": "r²SCAN", "before_relaxation": {"source": "a calculated one from the Alexandria database", "space_group": "Cmmm", "cell": {"a": 5.056, "b": 15.211, "c": 7.149}, "sites": [["Sc", "2a", 0, 0, 0], ["Sc", "4i", 0, 0.3328, 0], ["Sc", "4j", 0, 0.3354, 0.5], ["Mg", "4l", 0, 0.5, 0.2499], ["Mg", "8n", 0, 0.1664, 0.2521], ["Zr", "2d", 0, 0, 0.5]]}}, "values": {"formation_energy_eV_per_atom": -0.018, "energy_above_hull_meV_per_atom": 27, "cohesive_energy_eV_per_atom": 3.03, "band_gap_eV": 0.0, "states_at_fermi_level_per_eV_per_atom": 0.88, "unenhanced_sommerfeld_coefficient_mJ_per_K2_per_mol_of_atoms": 2.08, "density_g_per_cm3": 2.77, "volume_Å3_per_atom": 23.03, "magnetic_order": "antiferromagnetic", "kind_of_order_is_decided_in_this_method": true, "net_moment_μB_per_formula_unit": 0.0, "dimensions_of_bonding": 3, "is_polar": false, "nearest_neighbours_Å": {"Sc–Mg": 3.08, "Mg–Zr": 3.1}, "neighbours": {"Sc1": "8 Mg (4 at 3.09 and 4 at 3.12 Å), 2 Zr at 3.57 Å and 4 Sc at 3.59 Å", "Sc2": "8 Mg (4 at 3.10 and 4 at 3.11 Å) and 6 Sc (2 at 3.57 and 4 at 3.59 Å)", "Sc3": "8 Mg (2 at 3.08, 4 at 3.10 and 2 at 3.13 Å), 2 Zr at 3.56 Å and 4 Sc (2 at 3.57 and 2 at 3.66 Å)", "Mg1": "6 Sc (2 at 3.08, 2 at 3.09 and 2 at 3.10 Å), 2 Zr at 3.11 Å and 6 Mg (1 at 3.54 and 5 at 3.60 Å)", "Mg2": "7 Sc at 3.10 to 3.13 Å, 1 Zr at 3.10 Å and 6 Mg at 3.55 to 3.60 Å", "Zr": "8 Mg (4 at 3.10 and 4 at 3.11 Å) and 6 Sc (4 at 3.56 and 2 at 3.57 Å)"}, "lowest_mixture_of_other_formulas": [{"formula": "ScMg", "space_group": "Pm-3m", "share_of_atoms": 0.667, "formation_energy_eV_per_atom": -0.039, "structure_is_from": "the Materials Project"}, {"formula": "ScMg2Zr", "space_group": "P4mm", "share_of_atoms": 0.333, "formation_energy_eV_per_atom": -0.057, "structure_is_from": "Alexandria"}], "energy_above_that_mixture_meV_per_atom": 27}, "notes_on_the_results": {"notes": ["In its magnetic order, a distortion strains the crystal by up to 0.8%, which is averaged out in the structure that is given."]}, "run_times": {"relaxation_and_ground_state": ["The learned potential PET-MAD, first guess at the structure, which DFT may not use (12 atoms): 21 s on 4 vCPUs (AMD EPYC).", "r²SCAN single point, 5 runs (12 atoms): from 14 s (144 k-points, light settings) to 49 s (144 k-points, spin-polarised, light settings) on 4 vCPUs (AMD EPYC), summing to 2.6 min.", "r²SCAN single point, 14 runs (spin-polarised): from 9 s (12 atoms, 160 k-points, light settings) to 87 s (24 atoms, 210 k-points) on 16 vCPUs (AMD EPYC), summing to 9.8 min.", "r²SCAN relaxation, 2 runs (spin-polarised, 4 steps): 21 s (12 atoms, 144 k-points) and 95 s (24 atoms, 210 k-points) on 16 vCPUs (AMD EPYC).", "r²SCAN single point, 2 runs (24 atoms, 80 k-points, spin-polarised, light settings): 2.9 min each on 16 vCPUs (AMD EPYC).", "r²SCAN single point with band energies (24 atoms, 210 k-points, bands at 141 k-points, spin-polarised): 1.8 min on 16 vCPUs (AMD EPYC).", "Together these used 5.3 vCPU-hours."]}}